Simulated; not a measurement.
{"formula": "PrMg2Ni9", "space_group": "R-3m", "property": "magnetic ground state among collinear orders", "method": {"name": "r²SCAN", "program": "our DFT code", "known_error": "On metals of V to Ni other than oxides and halides in our tests, it told rightly whether a magnet has a net moment or is an antiferromagnet in 82 of 96, made strong magnets' net moments 14% too large on average, and gave moments to 13 of 22 that have no magnetic order. Its competing phases and elements may have used one too. Put on one zero, their energies agreed within 0.13 meV per atom in nine of ten, but about one magnetic run in fifty ended in another state."}, "notes": ["The moments are spins alone, and a site's is that within a sphere whose radius is about 0.4 of its atom's shortest bond.", "A label such as Ni1 counts that element's sites, in the structure's order.", "Moments that are too large can reverse the polarisation's sign, as they do in iron.", "Pr is calculated as trivalent, with its 4f electrons held in the core, so their moment and levels are left out. Its PAW file is pslibrary's, regenerated with an added f projector that was set by agreement with VASP.", "In our tests r²SCAN made most magnetic metals' net moments too large, a few by over half. A weak moment can be several times too large, and even a large one may not be real."], "caution": "Some of these results are doubtful; see the notes after them.", "structure": {"cell": {"a": 4.863, "c": 23.447}, "sites": [["Pr", "3a", 0, 0, 0], ["Mg", "6c", 0, 0, 0.1448], ["Ni", "3b", 0, 0, 0.5], ["Ni", "6c", 0, 0, 0.3337], ["Ni", "18h", 0.1653, 0.8347, 0.2483]], "relaxed_in": "r²SCAN", "starting_structure": "a calculated one from the Materials Project"}, "values": {"magnetic_order_without_4f_moments": "ferromagnetic", "kind_of_order_is_decided_in_this_method": true, "net_moment_without_4f_moments_μB_per_formula_unit": 3.24, "magnetisation_without_4f_moments_T": 0.24, "site_moments_without_4f_moments_μB": {"Pr": -0.05, "Ni1": 0.33, "Ni2": 0.41, "Ni3": 0.45}, "spin_polarisation_at_fermi_level_percent_without_4f_moments": -51, "list_of_orders": [{"order": "parallel spins", "energy_meV_per_magnetic_atom": 0}, {"order": "spins opposed in all of the Ni3–Ni3 pairs at 3.99 Å (0.3 μB on only 7/9 of the Ni)", "energy_meV_per_magnetic_atom": 13.5}, {"order": "spins opposed in half of the Ni2–Ni3 pairs at 2.44 Å and all of the Ni3–Ni3 pairs at 3.99 Å (0.2 μB on only 8/9 of the Ni)", "energy_meV_per_magnetic_atom": 18.4}]}, "ground_state": {"method": "r²SCAN", "program": "our DFT code", "energy_above_hull_meV_per_atom": 4}, "notes_on_the_results": {"notes": ["By their coarse meshes of k-points, the list's energies can be several meV off.", "The polarisation is averaged over about 0.1 eV, and is negative since it favours the minority spin.", "DFT often gives a metal weak moments, outside its 4f shells, that the real one lacks, so this one's may not be real. In the real crystal, ordered 4f spins can induce such weak moments, and set their order.", "This is the lowest state found from 14 collinear starts. The list's distances and energies, per Ni, are from rougher runs with fewer k-points, on the structure relaxed from parallel spins. With the two compared states relaxed and with the full k-points, the best other state lies 13.0 meV per Ni higher. The list leaves out the state without moments, which lies at +19.7."]}}